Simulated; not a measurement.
{"material": "amorphous SiO₂/largely crystalline HfO₂ with an oxide layer of 50% Lu and 50% Yb", "family": "dipole layers between amorphous silica and largely crystalline hafnia", "design": {"dopant": "Lu", "codopant": "Yb", "share": 50}, "added_cations_1e14_per_cm2": {"Lu": 3.63, "Yb": 3.63}, "method": "Learned potentials made this structure. NEP89 quenched the two films, and PET-MAD relaxed them, and then, with every mass set to 25 u, melted the middle of the stack at 5000 K, held it at 3200 K for 4.5 ps, cooled it to 1400 K in 9 ps and then to 100 K, and relaxed it. r²SCAN in VASP at 420 eV (PAW, Γ point, dipole correction) then relaxed it for up to 12 steps, towards 0.12 eV/Å. Atoms tagged 0 stayed where the potentials put them, and those tagged 2 moved as one body. A threshold shift is the vacuum step of a blank, which is the same stack with a layer of HfO₂, less this stack's. The learned potential is poor for open 4f shells, so it melted Lu in place of Yb, and only the DFT relaxation tells the two apart. There Yb is trivalent, with its 4f electrons held in the core, so their levels are left out of the gap. Our DFT code has no PAW file of Eu, Gd or Yb with 4f in the core, so VASP calculated these cells. The undoped ones are our DFT code's.", "check_against_measurements": "This method missed its check: for six elements, differences between mean shifts were 0.32 V off, where 0.25 was allowed and predicting no change gives 0.44. That supports a large change's direction, and not its size. The other quantities are unchecked. No measured shift was compared for Lu. No measured shift was compared for Yb.", "limits": "There is no silicon channel, gate metal or fixed charge, and the layer was put at the interface by hand. The potentials have no explicit long-range electrostatics. PET-MAD's energies favour large dipoles more than r²SCAN's do, so it probably exaggerates differences between layers. The slab's free faces can set its gap. The melt's height is fixed by an assumed volume for each oxide, which the added thickness mostly repeats.", "note": "This is one small glass. Its step scatters from glass to glass by 0.6 to 1.2 V, depending on the layer, so only the mean of many is a prediction. A state's shares are of its weight inside VASP's PAW spheres, and another division would give other shares.", "zero_of_the_shifts": "The blank only adds HfO₂ to HfO₂, which should shift nothing, yet its vacuum step lies 0.26 ± 0.05 V from that of the stack with no layer, for an unknown cause. So the zero of these shifts is unsure by about that much, and those from the blank were mostly more negative than the measured ones.", "threshold_shift_of_all_cells_V": {"mean": -0.288, "standard_error": 0.083, "cells": 128, "mean_from_the_stack_with_no_layer": -0.023}, "r2SCAN": {"vacuum_step_hafnia_less_silica_eV": -2.289, "slab_gap_eV": 3.832, "highest_filled_state_shares": {"O": 0.95, "Si": 0.03, "Hf": 0.0, "Yb": 0.02, "Lu": 0.0}, "lowest_empty_state_shares": {"O": 0.15, "Si": 0.0, "Hf": 0.84, "Yb": 0.0, "Lu": 0.01}, "threshold_shift_V": 1.542, "largest_force_left_eV_per_angstrom": 0.484, "dopants": {"Lu": {"effective_coordination_number": 5.87, "oxygen_bond_angstrom": 2.219, "share_of_its_oxygens_on_Si": 0.26, "share_of_its_oxygens_on_Hf": 0.79}, "Yb": {"effective_coordination_number": 4.72, "oxygen_bond_angstrom": 2.201, "share_of_its_oxygens_on_Si": 0.53, "share_of_its_oxygens_on_Hf": 0.59}}, "Si_O_Si_bridges": 42, "oxygens_on_one_Si": 13, "O_O_bonds": 0}, "structure_from_the_learned_potentials": {"cell_angstrom": [10.5, 10.5, 29.0], "elements": "O Si Si O Si Si O O O O O O O O Si Si O Si O O Si O Si O O O O O O O O O Si Si Si Si O Si O O O O O O O O O Si Si Si O O Si O Si Si Si O O Si O Si O O O O O O O O Si O O O O Hf O Hf Hf O O Hf O O Hf O O O O O O O O O Hf O O O O Hf Hf O Hf Hf Hf O O Hf O Hf O O Hf Hf Hf O Hf O Hf Hf O Hf O O O O O O O O O O O O Hf O O Hf O O Hf Hf O O O O O Yb Yb O O O Yb O O Lu O O O Lu O Lu Lu Yb", "tags": "00111101010010011110101010000111100000111001111110000100010111100000100121211221211121122222111212121221122221222221121211111112212111122221121211111111111111111111", "positions_angstrom": [[3.792, 8.636, 7.741], [7.759, 6.128, 6.008], [9.034, 1.029, 9.386], [9.426, 7.153, 14.812], [10.411, 8.766, 8.934], [1.171, 8.377, 11.695], [2.529, 9.743, 5.812], [4.074, 5.259, 9.932], [0.84, 8.974, 7.615], [9.628, 7.366, 9.007], [9.82, 1.981, 8.143], [0.315, 0.647, 6.123], [0.916, 8.811, 10.173], [5.934, 2.507, 5.717], [5.158, 8.145, 8.482], [9.341, 8.554, 15.663], [8.305, 3.388, 11.81], [3.193, 1.088, 9.148], [5.212, 1.779, 11.139], [5.305, 6.587, 8.1], [8.839, 1.874, 12.186], [7.894, 6.068, 7.619], [4.784, 5.187, 11.363], [7.062, 10.428, 5.672], [6.664, 3.276, 9.551], [6.581, 5.103, 5.56], [7.075, 1.338, 7.87], [5.059, 8.904, 5.434], [7.426, 7.683, 5.599], [5.066, 8.396, 10.075], [0.561, 6.957, 12.068], [3.324, 10.34, 10.189], [7.52, 4.147, 10.61], [0.003, 4.905, 6.147], [1.467, 10.311, 6.897], [2.9, 5.617, 5.941], [6.392, 8.9, 7.74], [5.436, 4.038, 6.025], [3.937, 3.92, 12.042], [4.43, 6.263, 12.507], [7.473, 0.957, 10.052], [0.161, 3.307, 5.994], [8.515, 2.015, 5.821], [6.383, 5.098, 11.301], [10.003, 1.958, 13.43], [9.712, 1.41, 10.86], [2.798, 2.313, 10.176], [9.876, 2.526, 14.992], [6.198, 1.71, 9.257], [7.073, 1.446, 6.251], [10.377, 5.223, 7.746], [4.625, 1.343, 8.449], [3.629, 8.592, 6.105], [8.658, 5.034, 9.874], [6.535, 8.962, 6.101], [9.963, 1.967, 6.523], [4.356, 5.309, 8.365], [3.228, 1.526, 12.834], [9.2, 5.596, 5.426], [3.722, 2.341, 11.518], [2.898, 8.292, 11.724], [4.089, 9.246, 11.057], [9.379, 10.005, 8.976], [1.372, 5.433, 5.473], [4.016, 4.548, 5.354], [2.956, 5.472, 7.566], [5.168, 4.098, 7.64], [2.117, 0.875, 7.97], [0.924, 2.126, 15.562], [3.246, 7.139, 5.533], [9.157, 5.873, 8.599], [0.168, 9.544, 15.507], [4.404, 7.317, 23.646], [1.954, 9.726, 17.516], [0.907, 10.131, 23.601], [5.018, 2.99, 16.426], [1.437, 1.19, 19.096], [0.906, 3.511, 22.111], [4.407, 8.763, 22.124], [1.946, 4.271, 14.267], [6.159, 4.926, 21.63], [2.383, 6.339, 19.496], [9.704, 7.798, 17.171], [2.553, 4.702, 18.498], [4.406, 3.51, 22.113], [9.346, 10.16, 18.281], [5.13, 6.376, 19.159], [6.158, 10.176, 21.64], [0.906, 4.876, 23.586], [7.904, 10.13, 23.601], [7.908, 4.878, 23.586], [2.657, 4.925, 21.63], [3.154, 2.573, 17.244], [7.626, 1.11, 12.9], [2.71, 2.774, 19.289], [7.904, 2.073, 23.642], [5.924, 8.04, 17.303], [7.904, 7.317, 23.645], [0.847, 9.611, 12.657], [6.155, 6.173, 23.216], [3.891, 8.091, 13.691], [4.404, 2.071, 23.644], [0.906, 8.764, 22.127], [1.694, 4.082, 16.398], [3.794, 4.974, 14.107], [2.657, 2.396, 21.829], [9.656, 7.65, 21.835], [7.906, 8.764, 22.125], [9.655, 10.176, 21.645], [6.009, 8.314, 19.215], [6.155, 7.65, 21.833], [2.656, 10.177, 21.642], [9.655, 6.171, 23.216], [9.654, 0.929, 23.225], [2.656, 6.172, 23.216], [1.035, 8.771, 19.988], [9.748, 4.508, 19.479], [0.906, 2.073, 23.641], [5.846, 1.426, 19.758], [6.156, 0.925, 23.223], [3.613, 4.835, 16.133], [9.696, 8.412, 19.105], [8.338, 5.61, 18.509], [6.239, 2.382, 18.078], [0.952, 3.537, 20.09], [8.022, 3.433, 20.027], [7.907, 8.288, 19.972], [9.655, 2.398, 21.831], [4.41, 10.129, 23.598], [4.201, 8.814, 19.985], [4.407, 4.876, 23.587], [10.442, 3.959, 17.623], [6.435, 10.322, 18.779], [4.608, 3.378, 20.01], [2.559, 10.018, 19.378], [9.657, 4.925, 21.629], [6.154, 2.397, 21.83], [7.905, 3.512, 22.112], [2.657, 7.651, 21.834], [2.958, 7.218, 17.791], [4.785, 6.425, 17.039], [2.656, 0.927, 23.224], [2.982, 9.487, 14.755], [0.906, 7.317, 23.645], [5.767, 1.234, 15.615], [7.98, 9.342, 15.652], [5.967, 4.756, 17.05], [5.644, 1.153, 13.392], [1.617, 0.493, 13.898], [0.93, 5.942, 16.162], [5.022, 3.409, 14.422], [4.871, 9.597, 12.462], [7.36, 0.429, 16.835], [0.416, 6.331, 19.395], [2.321, 6.959, 14.192], [6.416, 4.628, 19.186], [3.972, 1.01, 19.524], [9.684, 4.141, 14.942], [4.779, 6.853, 15.008], [9.322, 5.632, 16.58], [8.99, 1.696, 16.067], [1.779, 8.086, 16.12], [0.458, 5.882, 13.835], [0.359, 0.688, 17.265]]}, "structure_after_r2SCAN": {"cell_angstrom": [10.5, 10.5, 29.0], "elements": "O Si Si O Si Si O O O O O O O O Si Si O Si O O Si O Si O O O O O O O O O Si Si Si Si O Si O O O O O O O O O Si Si Si O O Si O Si Si Si O O Si O Si O O O O O O O O Si O O O O Hf O Hf Hf O O Hf O O Hf O O O O O O O O O Hf O O O O Hf Hf O Hf Hf Hf O O Hf O Hf O O Hf Hf Hf O Hf O Hf Hf O Hf O O O O O O O O O O O O Hf O O Hf O O Hf Hf O O O O O Yb Yb O O O Yb O O Lu O O O Lu O Lu Lu Yb", "tags": "00111101010010011110101010000111100000111001111110000100010111100000100121211221211121122222111212121221122221222221121211111112212111122221121211111111111111111111", "positions_angstrom": [[3.792, 8.636, 7.741], [7.759, 6.128, 6.008], [9.042, 1.01, 9.353], [9.66, 7.077, 14.688], [10.415, 8.751, 8.929], [1.235, 8.286, 11.646], [2.529, 9.743, 5.812], [4.079, 5.231, 9.929], [0.84, 8.974, 7.615], [9.621, 7.358, 9.03], [9.82, 1.981, 8.143], [0.315, 0.647, 6.123], [0.948, 8.777, 10.151], [5.934, 2.507, 5.717], [5.158, 8.145, 8.482], [9.534, 8.472, 15.534], [8.293, 3.304, 11.783], [3.196, 1.076, 9.139], [5.25, 1.717, 11.07], [5.305, 6.587, 8.1], [8.873, 1.798, 12.127], [7.894, 6.068, 7.619], [4.847, 5.147, 11.319], [7.062, 10.428, 5.672], [6.652, 3.272, 9.543], [6.581, 5.103, 5.56], [7.075, 1.338, 7.87], [5.059, 8.904, 5.434], [7.426, 7.683, 5.599], [5.106, 8.394, 10.069], [0.705, 6.821, 11.973], [3.34, 10.321, 10.179], [7.554, 4.111, 10.585], [0.003, 4.905, 6.147], [1.467, 10.311, 6.897], [2.9, 5.617, 5.941], [6.392, 8.9, 7.74], [5.436, 4.038, 6.025], [4.046, 3.858, 12.017], [4.486, 6.219, 12.456], [7.496, 0.96, 10.044], [0.161, 3.307, 5.994], [8.515, 2.015, 5.821], [6.445, 5.099, 11.273], [10.061, 1.873, 13.346], [9.76, 1.368, 10.812], [2.806, 2.291, 10.186], [9.991, 2.451, 14.893], [6.199, 1.7, 9.258], [7.073, 1.446, 6.251], [10.377, 5.223, 7.746], [4.625, 1.343, 8.449], [3.629, 8.592, 6.105], [8.702, 4.987, 9.862], [6.535, 8.962, 6.101], [9.963, 1.967, 6.523], [4.356, 5.309, 8.365], [3.31, 1.449, 12.802], [9.2, 5.596, 5.426], [3.77, 2.292, 11.494], [2.956, 8.258, 11.703], [4.121, 9.234, 11.038], [9.377, 9.982, 8.958], [1.372, 5.433, 5.473], [4.016, 4.548, 5.354], [2.956, 5.472, 7.566], [5.168, 4.098, 7.64], [2.117, 0.875, 7.97], [1.043, 2.039, 15.44], [3.246, 7.139, 5.533], [9.157, 5.873, 8.599], [0.341, 9.487, 15.423], [4.633, 7.128, 23.439], [2.112, 9.596, 17.383], [1.135, 9.942, 23.394], [5.172, 2.863, 16.283], [1.661, 1.028, 18.988], [1.135, 3.322, 21.904], [4.635, 8.574, 21.917], [2.097, 4.179, 14.18], [6.387, 4.737, 21.423], [2.551, 6.203, 19.34], [9.909, 7.701, 17.04], [2.754, 4.559, 18.373], [4.634, 3.321, 21.907], [9.563, 10.046, 18.162], [5.4, 6.224, 18.99], [6.386, 9.987, 21.433], [1.134, 4.688, 23.379], [8.132, 9.942, 23.394], [8.137, 4.689, 23.38], [2.885, 4.736, 21.424], [3.31, 2.425, 17.097], [7.687, 1.002, 12.857], [2.926, 2.616, 19.128], [8.132, 1.884, 23.435], [6.133, 7.892, 17.152], [8.132, 7.129, 23.438], [0.852, 9.471, 12.648], [6.383, 5.984, 23.009], [4.013, 8.001, 13.627], [4.632, 1.882, 23.438], [1.135, 8.576, 21.92], [1.868, 3.954, 16.276], [3.935, 4.891, 14.028], [2.885, 2.207, 21.622], [9.885, 7.461, 21.628], [8.134, 8.575, 21.918], [9.883, 9.988, 21.438], [6.243, 8.164, 19.044], [6.383, 7.461, 21.626], [2.884, 9.988, 21.435], [9.884, 5.982, 23.01], [9.883, 0.74, 23.018], [2.884, 5.984, 23.009], [1.287, 8.581, 19.808], [9.956, 4.347, 19.295], [1.134, 1.884, 23.434], [6.062, 1.27, 19.569], [6.384, 0.736, 23.016], [3.783, 4.705, 16.038], [9.928, 8.31, 18.956], [8.522, 5.448, 18.342], [6.43, 2.241, 17.904], [1.15, 3.377, 19.9], [8.233, 3.269, 19.838], [8.138, 8.149, 19.79], [9.883, 2.209, 21.624], [4.638, 9.94, 23.391], [4.431, 8.644, 19.8], [4.635, 4.688, 23.38], [10.62, 3.817, 17.454], [6.64, 10.172, 18.599], [4.826, 3.211, 19.825], [2.801, 9.861, 19.201], [9.885, 4.736, 21.422], [6.382, 2.208, 21.623], [8.133, 3.323, 21.905], [2.885, 7.462, 21.627], [3.15, 7.086, 17.65], [4.976, 6.285, 16.915], [2.884, 0.739, 23.017], [3.081, 9.366, 14.697], [1.134, 7.128, 23.438], [5.864, 1.089, 15.507], [8.161, 9.235, 15.527], [6.138, 4.61, 16.893], [5.718, 1.086, 13.323], [1.709, 0.335, 13.837], [1.092, 5.822, 16.061], [5.165, 3.292, 14.319], [4.927, 9.556, 12.436], [7.506, 0.337, 16.665], [0.593, 6.172, 19.21], [2.457, 6.855, 14.13], [6.638, 4.455, 18.98], [4.195, 0.847, 19.336], [9.797, 4.068, 14.826], [4.93, 6.742, 14.914], [9.513, 5.537, 16.443], [9.118, 1.615, 15.976], [1.906, 7.959, 16.026], [0.634, 5.777, 13.726], [0.562, 0.61, 17.165]]}, "run_times": ["melt and quench of 2 cells with the learned potential PET-MAD, 64 runs (164 atoms): 2,031 to 5,452 s each on 4 vCPUs (AMD EPYC, Intel Xeon).", "r²SCAN relaxation in VASP, 128 runs (164 atoms): 2,058 to 8,592 s each on 16 vCPUs (AMD EPYC, Intel Xeon).", "HSE06 single point in VASP, 4 runs (164 atoms): 1,301 to 2,022 s each on 16 vCPUs (AMD EPYC, Intel Xeon)."]}